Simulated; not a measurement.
{"formula": "La12InSi6", "space_group": "Im-3", "property": "relaxed structure and formation energy", "method": {"name": "r²SCAN", "program": "dft", "known_error": "On alloys and other crystals with few anions or none in our tests, it missed measured formation enthalpies by 0.05 eV per atom and volumes by 1.5% on average. Its competing phases and elements may have used any of our builds. Put on one zero, their energies agreed within 0.13 meV per atom in nine of ten, but about one magnetic run in fifty ended in another state."}, "notes": ["A learned potential took the relaxation's first steps, and DFT finished it. No distortion of lower symmetry was looked for, except any that an order of spins or orbitals brings, so the crystal may be unstable against one.", "The hull is built from a list of measured and predicted phases of these elements, in the same method. Most of those were relaxed by a learned potential and then loosely by DFT, which in a few left the potential's cell as it was.", "The states at the Fermi level are averaged over about 0.1 eV.", "The formation energy is relative to double hcp La, tetragonal In and diamond Si.", "Our list of phases has no other structure of this formula, so none was compared."], "structure": {"cell": {"a": 10.571}, "sites": [["La", "24g", 0, 0.1888, 0.299], ["In", "2a", 0, 0, 0], ["Si", "12e", 0.1111, 0, 0.5]], "relaxed_in": "r²SCAN", "before_relaxation": {"source": "a calculated one from the Alexandria database", "space_group": "Im-3", "cell": {"a": 10.523}, "sites": [["La", "24g", 0, 0.1886, 0.2983], ["In", "2a", 0, 0, 0], ["Si", "12e", 0.112, 0, 0.5]]}}, "values": {"formation_energy_eV_per_atom": -0.605, "energy_above_hull_meV_per_atom": 45, "cohesive_energy_eV_per_atom": 4.69, "band_gap_eV": 0.0, "states_at_fermi_level_per_eV_per_atom": 0.46, "unenhanced_sommerfeld_coefficient_mJ_per_K2_per_mol_of_atoms": 1.07, "density_g_per_cm3": 5.48, "volume_Å3_per_atom": 31.08, "magnetic_order": "none", "dimensions_of_bonding": 3, "is_polar": false, "nearest_neighbours_Å": {"Si–Si": 2.35, "La–Si": 3.0, "La–In": 3.74}, "neighbours": {"La": "4 Si (1 at 3.00, 2 at 3.14 and 1 at 3.84 Å), 1 In at 3.74 Å and 9 La (8 at 3.92 and 1 at 3.99 Å)", "In": "12 La at 3.74 Å [icosahedron]", "Si": "1 Si at 2.35 Å and 8 La (2 at 3.00, 4 at 3.14 and 2 at 3.84 Å)"}, "lowest_mixture_of_other_formulas": [{"formula": "La5Si3", "space_group": "I4/mcm", "share_of_atoms": 0.632, "formation_energy_eV_per_atom": -0.676, "structure_is_from": "the Materials Project"}, {"formula": "La5InSi2", "space_group": "I4/mcm", "share_of_atoms": 0.316, "formation_energy_eV_per_atom": -0.64, "structure_is_from": "Alexandria"}, {"formula": "La3In", "space_group": "P6_3/mmc", "share_of_atoms": 0.053, "formation_energy_eV_per_atom": -0.392, "structure_is_by_analogy": true}], "energy_above_that_mixture_meV_per_atom": 45}, "notes_on_the_results": {"notes": ["The La₃In in the mixture lies 6 meV per atom below a measured form, which is in space group Pm-3m (COD 1538828).", "No lower state came from starting with parallel spins."]}, "run_times": {"relaxation_and_ground_state": ["The learned potential PET-MAD, first guess at the structure, which DFT may not use (19 atoms): 12 s on 4 vCPUs (AMD EPYC).", "r²SCAN single point, 4 runs (19 atoms): from 15 s (4×4×4 k-mesh, light settings) to 33 s (4×4×4 k-mesh, spin-polarised, light settings) on 4 vCPUs (AMD EPYC), summing to 98 s.", "r²SCAN single point (19 atoms, 6×6×6 k-mesh): 13 s on 16 vCPUs (AMD EPYC).", "r²SCAN relaxation (19 atoms, 4×4×4 k-mesh, 5 steps): 14 s on 16 vCPUs (AMD EPYC).", "r²SCAN single point with band energies (19 atoms, 5×5×5 k-mesh, bands at 38 k-points): 21 s on 16 vCPUs (AMD EPYC).", "Together these used 20 vCPU-minutes."]}}